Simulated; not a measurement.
{"formula": "Lu4PdGa12", "space_group": "Im-3m", "property": "orbital make-up of the electronic states", "method": {"name": "r²SCAN, with Löwdin's projections of the states", "program": "our DFT code", "known_error": "In our tests on 61 crystals, our DFT code and VASP agreed within 0.05 eV on a centre and 1 point on a share nine times in ten, but another choice of orbitals often changes a share by 10 to 60% of itself, and typically moves a centre by 0.1 eV, or by 0.3 for an early metal's d and 0.7 for a metal's p."}, "notes": ["Our DFT code projects the states on free atoms' orbitals, made orthogonal by Löwdin's method, and our own script averages over energy, so counts and shares are approximate.", "A shell's centre is the mean energy of the middle 80% of its filled states, over all its element's atoms, and its marks are the means around their 10% and 90% points. Its count includes its share of the bonds, so a formally empty shell has one too.", "Energies are from the Fermi level, and states are counted down to −12 eV, or −17 for Lu 5d, Ga 4s and Ga 4p. A shell may have gaps between its marks, so its centre is a mean and needn't be a level. Weight in a distant band can pull a mark far out, and the centre too.", "Densities of states are of both spins, and are converged to about 5%, except beside narrow peaks and in dips. Those at the Fermi level are averaged over about 0.1 eV, so beside a steep edge they take in its tail.", "The rest of the states lies in shells that aren't named, such as most elements' outer s, or in no orbital, as between the atoms. Most metals' empty p shells aren't projected on, so their neighbours' counts and shares take in part of that weight.", "The d shell of Lu is wide enough to take in part of the neighbours' states, so its weight in the filled states and at the Fermi level can be too high.", "r²SCAN puts Lu's filled 4f levels too high, so their centre is too shallow.", "These states are calculated without spin–orbit coupling, which would split Lu 4f."], "values": {"filled_shells": {"Lu 5d": {"electrons_per_atom": 2.4, "centre_eV": -3.04, "lower_mark_eV": -7.6, "upper_mark_eV": -0.7}, "Lu 4f": {"electrons_per_atom": 14.0, "centre_eV": -5.24, "lower_mark_eV": -5.3, "upper_mark_eV": -5.2}, "Pd 4d": {"electrons_per_atom": 9.2, "centre_eV": -4.16, "lower_mark_eV": -5.6, "upper_mark_eV": -2.6}, "Ga 4s": {"electrons_per_atom": 1.0, "centre_eV": -6.62, "lower_mark_eV": -10.3, "upper_mark_eV": -2.1}, "Ga 4p": {"electrons_per_atom": 2.0, "centre_eV": -3.78, "lower_mark_eV": -8.6, "upper_mark_eV": -1.0}}, "states_at_the_fermi_level_per_eV_per_atom": 0.16, "mean_states_per_eV_per_atom_in_ranges_from_the_fermi_level": {"−1.5 to 0 eV": 0.35, "−0.3 to 0 eV": 0.2, "0 to 0.3 eV": 0.25, "0 to 1.5 eV": 0.3}, "shares_at_the_fermi_level_percent": {"Ga 4p": 46, "Lu 5d": 26, "Ga 4s": 21, "Pd 4d": 2, "the rest": 5}, "states_at_the_fermi_level_per_eV_per_atom_of_its_element": {"Lu 5d": 0.17, "Lu 4f": 0.002, "Pd 4d": 0.063, "Ga 4s": 0.046, "Ga 4p": 0.1}}, "structure": {"cell": {"a": 8.456}, "sites": [["Lu", "8c", 0.25, 0.25, 0.25], ["Pd", "2a", 0, 0, 0], ["Ga", "12d", 0.25, 0, 0.5], ["Ga", "12e", 0.2969, 0, 0]], "relaxed_in": "r²SCAN", "starting_structure": "a calculated one from the Materials Project"}, "ground_state": {"method": "r²SCAN", "program": "our DFT code", "energy_above_hull_meV_per_atom": 0, "magnetic_order": "none"}, "notes_on_the_results": {"notes": ["Within 1.5 eV of the Fermi level the density of states, per eV and atom and averaged over about 0.1 eV, is highest (0.52) at −1.20 eV. It stays above half of that from −2.12 to −0.48 eV, which reaches beyond those 1.5 eV. Within 1.5 eV of the Fermi level it is lowest (0.14) at −0.05 eV."]}, "run_times": {"this_property": ["Our DFT code, r²SCAN single point with density of states (17 atoms, 6×6×6 k-mesh, 11×11×11 k-mesh for the density of states): 26 s on 16 vCPUs (AMD EPYC)."]}}